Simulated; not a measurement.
{"formula": "Sr3TeS2", "space_group": "Immm", "property": "point defect", "of": {"defect": "F on S's site"}, "method": {"name": "r²SCAN+rVV10 supercell at one k-point, searched from several starting structures in PBEsol, corrected for its size, and set against HSE06's band edges", "program": "VASP 6.6.1, with our DFT code for the band edges and the permittivity, and pydefect 0.10.1 for the correction"}, "notes": ["Charges from +1 to −1 were calculated, in a supercell of 48 atoms whose images lie 10.8 Å apart. There, at one mean-value k-point, away from Γ, VASP relaxed ten defect structures with PBEsol, and then, with r²SCAN+rVV10, the best at each charge that the defect held. A relaxation stops, often at its first step in the second functional, once it is predicted to gain under 4 meV more in the first or 8 meV in the second, and that gain is counted. One that runs out of steps may have up to 50 meV left. The size correction (after Kumagai and Oba) uses a static permittivity of 10.6 to 14.2 by axis.", "The remaining notes are on the crystal's structure and ground state.", "The gap in r²SCAN+rVV10 is typically 20 to 30% too narrow, by our tests.", "With spin–orbit coupling a gap in r²SCAN+rVV10 is usually too narrow, so it needn't be nearer the real one than the gap without."], "caution": "Some of these results are doubtful; see the notes after them.", "structure": {"cell": {"a": 4.384, "b": 6.296, "c": 13.246}, "sites": [["Sr", "2a", 0, 0, 0], ["Sr", "4i", 0, 0, 0.3176], ["Te", "2d", 0.5, 0, 0.5], ["S", "4j", 0.5, 0, 0.165]], "relaxed_in": "r²SCAN+rVV10", "starting_structure": "a calculated one from the Alexandria database"}, "values": {"host_band_gap_eV": 2.65, "stable_charges": [1, 0], "transition_levels": [{"charges": "+1/0", "above_valence_band_eV": 2.61, "below_conduction_band_eV": 0.04, "kind": "shallow donor"}], "formation_energy_with_fermi_level_at_valence_band_top_eV": {"+1": -1.47, "0": 1.14}, "formation_energy_with_fermi_level_in_mid_gap_eV": -0.15, "growth_for_these_energies": {"favours_the_defect": "most", "chemical_potentials_from_elements_at_0_K_eV": {"F": -6.42, "S": -4.98}, "in_equilibrium_with": ["the phases into which the crystal would decompose, in its place", "elemental Sr", "solid SrS from the Materials Project", "solid SrF₂ from the Materials Project"]}}, "ground_state": {"method": "r²SCAN+rVV10", "program": "our DFT code", "energy_above_hull_meV_per_atom": 55, "magnetic_order": "none"}, "notes_on_the_results": {"notes": ["Aligned by the mean electrostatic potential, HSE06's valence-band top lies 0.30 eV below r²SCAN+rVV10's, and its conduction-band bottom 0.19 eV above r²SCAN+rVV10's, whose gap is 2.16 eV with the supercell's settings. These values leave out spin–orbit coupling, which narrows the ground state's gap by 0.10 eV. Unless it is said below, a deep level stays put while those edges move, so its depth changes by that edge's shift.", "The level (+1/0) is shallow: no deeper state of its electron was found by a search that began in PBEsol, and a hydrogen-like model with a calculated band mass of 0.4 free-electron masses binds it by roughly 0.039 eV.", "At a charge of +1, it has 3 Sr at 2.46 to 3.22 Å, where S had 6 Sr at 2.98 to 3.16 Å (of which 3 Sr are now 3.47 to 3.85 Å away), and lies 0.7 Å off the site.", "These energies put the crystal 55 meV per atom above its competing phases of other formulas, so it is taken as level with them, which narrows the chemical potentials' range or fixes them.", "At a charge of −1 the extra electrons spread widely from each of the search's usual starting structures that settled in PBEsol, whose conduction band lies too low. So four distorted starting structures were relaxed again at a k-point where that band lies 0.73 eV higher. None gave a settled structure with those electrons localised in the gap. A DX centre isn't ruled out.", "F₂ is taken as no richer than at 1000 K and 1 bar, and all else is at 0 K. With the Fermi level less than 1.47 eV above the valence-band top its energy is below zero, so it would form until it had pushed the Fermi level back. No growth is in equilibrium with so unstable a crystal. Its own atoms' chemical potentials are on average 0.06 eV higher than those that are used, and one element's may be many times that, which would shift the formation energies, but not the levels.", "Only the nearest neighbours are listed, so longer bonds may be left out. HSE06 often makes so wide a gap too narrow, by a few tenths of an eV or, in the widest, by over 2 eV, so levels may lie further from one edge or both than is given, and one just inside the true gap may be missed. The edges' error also passes into the formation energies of charged states, and of those with a shallow or localised carrier."], "on_the_method": {"known_error": "Twenty donors' levels were 0.15 eV from measured ones on average, but the seven deeper than 0.1 eV were 0.4 off and the worst 1.4; formation energies were 0.5 eV off for Schottky and Frenkel pairs, nearly all in halides, and a like calculation of neutral oxygen vacancies was 0.8 eV off."}}, "run_times": {"this_property": ["Our DFT code, r²SCAN single point, 2 runs (6 atoms): 6 s (48 k-points) and 10 s (192 k-points) on 4 vCPUs (AMD EPYC).", "Our DFT code, r²SCAN single point with band energies, 3 runs (6 atoms): from 8 s (48 k-points, bands at 24 k-points) to 13 s (48 k-points, bands at 78 k-points) on 4 vCPUs, summing to 31 s.", "Our DFT code, HSE06 single point with band energies (6 atoms, 48 k-points, bands at 2 k-points): 45 s on 16 vCPUs (Intel Xeon).", "Our DFT code, r²SCAN DFPT Γ-point phonons, permittivity and Born charges with their ground state (6 atoms, 72 k-points, further k-points of its own for the field's response): 37 s on 16 vCPUs (Intel Xeon).", "pydefect, finite-size charge corrections, 9 runs: 2 to 3 s each on 4 vCPUs (AMD EPYC), summing to 19 s.", "Its runs, timed or not, include those on the perfect crystal, and any on an element, but not those behind its hull of competing phases."]}}